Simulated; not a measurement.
{"formula": "Y3VCo8", "space_group": "R3m", "property": "relaxed structure and formation energy", "method": {"name": "r²SCAN", "program": "dft", "known_error": "On magnetic metals in our tests, it missed measured formation enthalpies by 0.08 eV per atom and volumes by 2% on average. Its competing phases and elements may have used any of our builds. Put on one zero, their energies agreed within 0.13 meV per atom in nine of ten, but about one magnetic run in fifty ended in another state."}, "notes": ["A learned potential took the relaxation's first steps, and DFT finished it. No distortion of lower symmetry was looked for, except any that an order of spins or orbitals brings, so the crystal may be unstable against one.", "The hull is built from a list of measured and predicted phases of these elements, in the same method. Most of those were relaxed by a learned potential and then loosely by DFT, which in a few left the potential's cell as it was.", "In our tests the cohesive energies of 22 transition metals missed by 0.4 eV per atom on average, and a compound carries its elements' errors in proportion.", "The states at the Fermi level are averaged over about 0.1 eV.", "A label such as Y1 counts that element's sites, in the structure's order.", "The formation energy is relative to hcp Y (ferromagnetic in r²SCAN, unlike the real metal; the moments lower that metal by about 40 meV per Y atom), bcc V and ferromagnetic fcc Co (lower in r²SCAN than its usual form).", "Our list of phases has no other structure of this formula, so none was compared.", "The relaxed crystal is itself among the listed phases, one from the Materials Project.", "r²SCAN puts the magnetic metals Cr, Fe and Co too low in energy beside many of their compounds, so one that has been made can seem unstable, most of all where that element is among its competing phases. In our tests, the formation energies of CoSb, Co₂P, Zr₂Co, HfCo₂, FeGe, FeSi and Cr₃Si lay about 0.1 to 0.2 eV per atom above measured ones, but those of Pt's alloys with Cr or Fe (CrPt₃, FePt, FePt₃ and Fe₃Pt) lay about as far below.", "r²SCAN can give a metal moments that are too large, or that the real one lacks, and can choose the wrong order."], "structure": {"cell": {"a": 5.123, "c": 23.7}, "sites": [["Y", "3a", 0, 0, 0], ["Y", "3a", 0, 0, 0.1416], ["Y", "3a", 0, 0, 0.2838], ["V", "3a", 0, 0, 0.469], ["Co", "3a", 0, 0, 0.6376], ["Co", "3a", 0, 0, 0.8119], ["Co", "9b", 0.1652, 0.8348, 0.5557], ["Co", "9b", 0.1747, 0.8253, 0.3924]], "relaxed_in": "r²SCAN", "before_relaxation": {"source": "a calculated one from the Materials Project", "space_group": "R3m", "cell": {"a": 5.049, "c": 23.629}, "sites": [["Y", "3a", 0, 0, 0], ["Y", "3a", 0, 0, 0.1402], ["Y", "3a", 0, 0, 0.2802], ["V", "3a", 0, 0, 0.4719], ["Co", "3a", 0, 0, 0.6393], ["Co", "3a", 0, 0, 0.8074], ["Co", "9b", 0.1666, 0.8334, 0.5543], ["Co", "9b", 0.1695, 0.8305, 0.3928]]}}, "values": {"formation_energy_eV_per_atom": -0.056, "energy_above_hull_meV_per_atom": 85, "cohesive_energy_eV_per_atom": 4.63, "band_gap_eV": 0.0, "states_at_fermi_level_per_eV_per_atom": 0.91, "unenhanced_sommerfeld_coefficient_mJ_per_K2_per_mol_of_atoms": 2.14, "density_g_per_cm3": 7.3, "volume_Å3_per_atom": 14.96, "magnetic_order": "ferrimagnetic", "kind_of_order_is_decided_in_this_method": true, "net_moment_μB_per_formula_unit": 8.88, "dimensions_of_bonding": 3, "is_polar": true, "nearest_neighbours_Å": {"Co–Co": 2.36, "V–Co": 2.39, "Y–Co": 2.92}, "neighbours": {"Y1 and Y3": "12 Co at 2.92 to 3.04 Å and 4 Y at 3.18 to 3.37 Å", "Y2": "15 Co (3 at 2.96, 6 at 3.20 and 6 at 3.22 Å), 3 V at 2.96 Å and 2 Y at 3.36 and 3.37 Å", "V": "9 Co (3 at 2.39, 3 at 2.52 and 3 at 2.97 Å) and 3 Y at 2.96 Å", "Co1": "6 Co (3 at 2.43 and 3 at 2.52 Å) and 6 Y (3 at 3.00 and 3 at 3.04 Å) [icosahedron]", "Co2": "6 Co (3 at 2.36 and 3 at 2.48 Å), 3 Y at 2.96 Å and 3 V at 2.97 Å", "Co3": "6 Co at 2.36 to 2.58 Å, 1 V at 2.52 Å and 5 Y (2 at 2.95, 1 at 3.02 and 2 at 3.20 Å) [icosahedron]", "Co4": "1 V at 2.39 Å, 6 Co at 2.44 to 2.68 Å and 5 Y (2 at 2.92, 1 at 3.00 and 2 at 3.22 Å) [icosahedron]"}, "lowest_mixture_of_other_formulas": [{"formula": "Y3Co8", "space_group": "Im-3m", "share_of_atoms": 0.856, "formation_energy_eV_per_atom": -0.14, "structure_is_by_analogy": true}, {"formula": "V3Co", "space_group": "Pm-3n", "share_of_atoms": 0.111, "formation_energy_eV_per_atom": -0.16, "structure_is_from": "the Materials Project"}, {"formula": "YCo", "space_group": "R-3m", "share_of_atoms": 0.033, "formation_energy_eV_per_atom": -0.116, "structure_is_from": "the Materials Project"}], "energy_above_that_mixture_meV_per_atom": 85}, "run_times": {"relaxation_and_ground_state": ["The learned potential PET-OMat, first guess at the structure, which DFT may not use (12 atoms): 8 s on 4 vCPUs (AMD EPYC).", "r²SCAN single point, 12 runs (spin-polarised): from 39 s (12 atoms, 64 k-points) to 13 min (12 atoms, 256 k-points, light settings) on 4 vCPUs, summing to 50 min.", "r²SCAN single point, 20 runs (12 atoms, 256 k-points, spin-polarised, light settings): 74 s to 6.7 min each on 16 vCPUs, summing to 56 min.", "r²SCAN single point, 25 runs (spin-polarised, light settings): from 26 s to 2.8 min (both of those: 12 atoms, 256 k-points) on one H100 GPU, summing to 40 min.", "r²SCAN single point, 5 runs (12 atoms, 256 k-points, spin-polarised, light settings): 2.1 to 4.3 min each on 32 vCPUs (AMD EPYC), summing to 14 min.", "r²SCAN relaxation, 2 runs (spin-polarised): 2.0 min (12 atoms, 256 k-points, 8 steps) and 2.0 min (24 atoms, 121 k-points, 6 steps) on 4 vCPUs.", "r²SCAN single point, 18 runs: from 18 s (12 atoms, 256 k-points, light settings) to 3.6 min (24 atoms, 392 k-points, spin-polarised) on 4 vCPUs, summing to 24 min.", "r²SCAN single point, 3 runs (spin-polarised): from 3 s (12 atoms, 256 k-points, light settings) to 5 s (24 atoms, 392 k-points) on one H100 GPU, summing to 11 s.", "r²SCAN single point (12 atoms, 256 k-points, spin-polarised, light settings): 17 s on 16 vCPUs (AMD EPYC).", "r²SCAN single point, with its SCF unconverged, 32 runs (spin-polarised, light settings): from 3.4 min to 25 min (both of those: 12 atoms, 256 k-points) on 4 vCPUs, summing to 6.5 h.", "r²SCAN relaxation, 2 runs (spin-polarised): 39 min (24 atoms, 121 k-points, 13 steps) and 62 min (12 atoms, 242 k-points, 12 steps) on 4 vCPUs.", "r²SCAN single point with band energies (12 atoms, 784 k-points, bands at 150 k-points, spin-polarised): 5 s on one H100 GPU.", "Together these used 61 vCPU-hours and 40 min of an H100."]}}